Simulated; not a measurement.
{"formula": "Ti2Fe2RuIrAl2", "space_group": "P-4m2", "property": "Bader charges", "method": {"name": "r²SCAN, with Bader's analysis of the density", "program": "our DFT code", "known_error": "In our tests on over 100 crystals, our DFT code's and VASP's mean charges of an element differed by 0.01 e in the median, and by about 0.3 e at most, in perchlorates, where our DFT code's match a calculation with all the electrons."}, "notes": ["Sites are numbered by element in the order of the structure's list, and are given only where an element's atoms differ by 0.05 e or more.", "A Bader charge is not an oxidation state: in a salt it's usually smaller, and in an alloy it also counts how the atoms share the space.", "Our own script averages the atoms' charges, and gives any maximum of the density on a bond between two like atoms of a non-metal or metalloid to those atoms.", "The values leave out spin–orbit coupling.", "The remaining notes are on the crystal's structure and ground state.", "r²SCAN puts the magnetic metals Cr, Fe and Co too low in energy beside many of their compounds, so one that has been made can seem unstable, most of all where that element is among its competing phases.", "r²SCAN can give a metal moments that are too large, or that the real one lacks, and can choose the wrong order."], "caution": "Some of these results are doubtful; see the notes after them.", "structure": {"cell": {"a": 4.216, "c": 5.952}, "sites": [["Ti", "2g", 0, 0.5, 0.2416], ["Fe", "1a", 0, 0, 0], ["Fe", "1c", 0.5, 0.5, 0.5], ["Ru", "1b", 0.5, 0.5, 0], ["Ir", "1d", 0, 0, 0.5], ["Al", "2g", 0, 0.5, 0.7537]], "relaxed_in": "r²SCAN", "starting_structure": "a calculated one from the Open Quantum Materials Database"}, "values": {"mean_charges_e": null}, "ground_state": {"method": "r²SCAN", "program": "our DFT code", "energy_above_hull_meV_per_atom": 37, "magnetic_order": "ferrimagnetic"}, "notes_on_the_results": {"notes": ["A run for this analysis departs from the ground state's: a moment differs by 0.17 μB. So one of the two isn't converged, or they are in different states. For that reason its figures, which follow, don't count as the crystal's values.", "Bader charges, in e, as each element's mean: Ti +1.44, Fe −0.76, Ru −2.36, Ir −2.78 and Al +1.88.", "Where an element's atoms differ, their charges by site are: Fe1 −0.89, Fe2 −0.75 to −0.49 and Ru −2.41 to −2.31.", "The atoms' regions have mean volumes, in Å³, of: Ti 8.8, Fe 14.7, Ru 22.3, Ir 25.0 and Al 5.7.", "The remaining notes are on the crystal's structure and ground state.", "In its magnetic order, a distortion strains the crystal by up to 0.3% and shifts atoms by up to 0.04 Å, which is averaged out in the structure that is given."]}, "run_times": {"this_property": ["Our DFT code, r²SCAN single point with Bader charges (32 atoms, 384 k-points, spin-polarised): 13 min on 16 vCPUs (AMD EPYC)."]}}